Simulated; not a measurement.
{"formula": "Cs3IrCl7", "space_group": "P4/mbm", "property": "orbital make-up of the electronic states", "method": {"name": "r²SCAN+rVV10, with Löwdin's projections of the states", "program": "our DFT code", "known_error": "In our tests on 61 crystals, our DFT code and VASP agreed within 0.05 eV on a centre and 1 point on a share nine times in ten, but another choice of orbitals often changes a share by 10 to 60% of itself, and typically moves a centre by 0.1 eV, or by 0.3 for an early metal's d and 0.7 for a metal's p."}, "notes": ["Our DFT code projects the states on free atoms' orbitals, made orthogonal by Löwdin's method, and our own script averages over energy, so counts and shares are approximate.", "A shell's centre is the mean energy of the middle 80% of its filled states, over all its element's atoms, and its marks are the means around their 10% and 90% points. Its count includes its share of the bonds, so a formally empty shell has one too.", "Energies are from the valence-band top, and states are counted down to −12 eV, or −17 for Cs 5p and Cl 3p. A shell may have gaps between its marks, so its centre is a mean and needn't be a level. Weight in a distant band can pull a mark far out, and the centre too.", "The shares of the highest filled and the lowest empty state are means over any states that are degenerate with them. Those within 0.3 eV can differ, since a flatter band nearby can outweigh that state.", "The rest of the states lies in shells that aren't named, such as most elements' outer s, or in no orbital, as between the atoms. Most metals' empty p shells aren't projected on, so their neighbours' counts and shares take in part of that weight.", "The empty d shell of Cs isn't projected on, so the other atoms' shares take in part of that weight.", "These states are calculated without spin–orbit coupling, which would split Cs 5p and Ir 5d.", "The remaining notes are on the crystal's structure and ground state.", "Without a U, the gap in r²SCAN+rVV10 of a compound with moments on an open d shell can be several times too narrow.", "The magnetic orders were compared without spin–orbit coupling, which is strong on Ir, and can change which is lowest.", "r²SCAN+rVV10 can choose the wrong magnetic order, or give one to a crystal that really has none."], "caution": "The crystal's structure or ground state is in some doubt; see the notes after the results.", "structure": {"cell": {"a": 9.854, "c": 7.08}, "sites": [["Cs", "2a", 0, 0, 0], ["Cs", "4h", 0.1799, 0.6799, 0.5], ["Ir", "2d", 0, 0.5, 0], ["Cl", "2b", 0, 0, 0.5], ["Cl", "4g", 0.1689, 0.6689, 0], ["Cl", "8k", 0.3828, 0.8828, 0.2308]], "relaxed_in": "r²SCAN+rVV10", "starting_structure": "a calculated one from the Alexandria database"}, "values": {"filled_shells": {"Cs 5p": {"electrons_per_atom": 6.0, "centre_eV": -6.61, "lower_mark_eV": -6.8, "upper_mark_eV": -6.1}, "Ir 5d": {"electrons_per_atom": 7.1, "centre_eV": -3.0, "lower_mark_eV": -5.1, "upper_mark_eV": -0.1}, "Cl 3p": {"electrons_per_atom": 5.5, "centre_eV": -2.06, "lower_mark_eV": -4.7, "upper_mark_eV": -0.4}}, "shares_within_0.3_eV_of_the_valence_band_top_percent": {"Cl 3p": 50, "Ir 5d": 48, "the rest": 2}, "shares_within_0.3_eV_of_the_conduction_band_bottom_percent": {"Ir 5d": 60, "Cl 3p": 38, "the rest": 2}, "shares_of_the_highest_filled_state_percent": {"Cl 3p": 49, "Ir 5d": 49, "the rest": 2}, "shares_of_the_lowest_empty_state_percent": {"Ir 5d": 60, "Cl 3p": 37, "the rest": 3}}, "ground_state": {"method": "r²SCAN+rVV10", "program": "our DFT code", "energy_above_hull_meV_per_atom": 32, "magnetic_order": "antiferromagnetic"}, "notes_on_the_results": {"notes": ["The highest energy at which Cs 5p holds most of the states is −6.36 eV, and the next band begins 0.95 eV above that.", "The remaining notes are on the crystal's structure and ground state.", "The ground state's band edges weren't searched for again with spin–orbit coupling, so its gap with that may be too wide.", "Spin–orbit coupling takes the ground state's largest spin moment from 0.54 to 0.33 μB."]}, "run_times": {"this_property": ["Our DFT code, r²SCAN+rVV10 single point with density of states (44 atoms, 3×3×3 k-mesh, 150-point k-mesh for the density of states, spin-polarised): 14 min on 16 vCPUs (Intel Xeon)."]}}